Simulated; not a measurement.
{"formula": "La4GeSbS2", "space_group": "P2/m", "property": "optical response and colour of a metal", "method": {"name": "r²SCAN+rVV10", "program": "dft", "known_error": "In our tests on 21 metals, its reflectance near 633 nm missed the measured one by 4 percentage points in the median, but by 19 to 28 in copper, TiN and AuAl₂, and in an earlier test by 38 in VN."}, "notes": ["The spectrum is that of independent particles, without local fields or spin–orbit coupling. The free electrons' damping isn't calculated, but taken as 0.1 eV. The transitions between bands are smeared by 0.1 eV, and their lifetimes, which would smooth peaks and dips, are left out.", "A reflectance is a flat surface's at normal incidence, and the colour is that of its mirror reflection in daylight. They and ε are means over polarisations. The film is free-standing and has that mean ε, and the sunlight is AM1.5G. The sphere is far smaller than the wavelength, and a value for a range is a mean over photon energy. The dip is the lowest clear local minimum from 390 to 750 nm, and its place is only rough.", "r²SCAN+rVV10 misplaces the f levels of La, so the transitions from or to them are unreliable.", "The lowest plasmon is taken as the first energy at which ε₁ rises through zero with an ε₂ under 2, or under 5 if that zero is sharp. The strongest peak of energy loss can lie far higher. Over 8 eV ε₁ often grazes zero, so the plasmon can be many eV wide, and another zero could have counted. Its energy hasn't been tested against measurement."], "structure": {"cell": {"a": 7.451, "b": 4.368, "c": 7.599, "beta": 109.75}, "sites": [["La", "2m", 0.2604, 0, 0.7632], ["La", "2n", 0.2548, 0.5, 0.2432], ["Ge", "1a", 0, 0, 0], ["Sb", "1f", 0, 0.5, 0.5], ["S", "1e", 0.5, 0.5, 0], ["S", "1g", 0.5, 0, 0.5]], "relaxed_in": "r²SCAN+rVV10", "starting_structure": "a calculated one from the Alexandria database"}, "values": {"unscreened_plasma_energy_of_free_electrons_eV": 3.13, "least_unscreened_plasma_energy_over_polarisations_eV": 3.06, "polarisation_of_plasmon_and_onset": "none, as they are those of the mean ε", "lowest_plasmon_eV": 11.44, "interband_onset_eV": null, "reflectance_percent": {"450 nm": 33, "550 nm": 30, "633 nm": 29, "650 nm": 29}, "permittivity_at_633_nm": {"ε1": 5.6, "ε2": 6.5}, "dip_in_reflectance": {"wavelength_nm": 630, "reflectance_percent": 29}, "interband_ε2": {"0.5 eV": 2.7, "0.75 eV": 2.4, "1 eV": 5.5, "1.25 eV": 8.1, "1.5 eV": 9.0, "2 eV": 6.4, "3 eV": 7.5, "5 eV": 6.9}, "colour_CIELAB": {"L*": 62, "a*": 0, "b*": -4, "C*": 4}, "sunlight_absorbed_by_an_opaque_piece_percent": 66, "daylight_through_a_10_nm_film_percent": 50, "width_of_hyperbolic_range_eV": 0.0, "absorption_of_a_small_sphere_in_water_um2_per_um3": {"400 to 700 nm": 14, "700 to 1350 nm": 7.8}, "mean_interband_ε2_from_800_to_2500_nm": 5.6}, "ground_state": {"method": "r²SCAN+rVV10", "program": "dft", "energy_above_hull_meV_per_atom": 51, "magnetic_order": "none"}, "notes_on_the_results": {"notes": ["The free electrons' plasma energy is 3.13 eV (3.2 along b, 3.2 nearly perpendicular to the bc plane and 3.1 at 4° from c). The mean ε₁ first rises through zero at 0.81 eV, but with an ε₂ of 4.9 that is too damped to count as a plasmon. With such a loss a zero counts only if its width is under a fifth of its energy, and this one's width is 0.24 eV, which depends on the assumed damping. The lowest zero that is sharp, or has little loss, is the plasmon at 11.44 eV.", "Up to 8 eV, the mean ε₂ of the transitions between bands has local peaks of 9.2 at 1.4 eV, 8.3 at 2.7 eV, 8.2 at 4.2 eV and 7.7 at 6.1 eV. It is already over 1 at 0.3 eV, the lowest energy that is looked at, so no onset is given. A clear window, in which it stays under 1 just above the plasmon, is looked for only where the plasmon lies under 5 eV.", "At 633 nm, depending on the polarisation, the reflectance runs from 28 to 30%, a contrast of 3 points by the unrounded values.", "Between 0.5 and 5 eV, a small sphere of it in water absorbs with its most prominent peak at 0.77 eV, where its cross-section for each volume is 16 μm² per μm³ and ε is −3.7 + 3.3i for the polarisation that absorbs most. By 5 eV that cross-section has risen further, to 41. The sphere's plasmon needs ε₁ near −3.5 and a small ε₂.", "From 6.20 eV to 6.95 eV, ε₁ is negative for one polarisation and positive for another, and that is the widest of several such stretches. But to count as hyperbolic it has to be larger in size than ε₂ in both, and no such range is 0.05 eV wide. Within that stretch it comes nearest at 6.70 eV, where ε is −0.87 + 7.0i along b and 0.83 + 6.7i nearly perpendicular to the bc plane."]}, "run_times": {"this_property": ["r²SCAN+rVV10 single point with independent-particle optics (8 atoms, 250 k-points, 156 bands, k·p interpolation between the k-points): 49 s on 16 vCPUs (AMD EPYC)."]}}